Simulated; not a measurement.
{"title": "On LaCl₃(10-10), one La atom takes 1 OiPr in exchange for the surface's halide", "sort": "ligand exchange", "process": "A model of a step in thermal atomic layer etching. Materials and reagents are varied systematically, so this pair needn't be a known or workable etch.", "surface": "LaCl₃(10-10). The reacting atom is one of the top La atoms, chosen for its low coordination. It starts with 8 Cl as neighbours, of which no Cl is terminal.", "notation": "Each energy is that of its equation's right side less the left, so it's negative where energy is released. What isn't in square brackets is a gas. OiPr is isopropoxide.", "series": [{"series": "On chlorides, heavier halides and chlorinated surfaces, a metal atom takes 1 OiPr in exchange for the surface's halide", "what_changes": "the surface", "here": "LaCl₃(10-10)"}, {"series": "On LaCl₃(10-10), one La atom takes 1 of an anionic ligand in exchange for the surface's halide", "what_changes": "the ligand", "here": "OiPr"}, {"series": "On LaCl₃(10-10), one La atom takes one OiPr after another", "what_changes": "their number", "here": 1}], "method": {"slab": "The slab was cut from the crystal, at r²SCAN+rVV10's lattice, as a stoichiometric and nonpolar one whose ending the learned potential PET-MAD chose. Both its sides were relaxed in r²SCAN+rVV10 before its lowest atoms were held. For this record DFT relaxed all but the 24 held atoms of the slab's 96 (La₂₄Cl₇₂), in a periodic cell of 14.92 by 15.09 Å at 60° (1.96 nm²) that is 32.5 Å high.", "dft": "Plane-wave PAW DFT in our DFT code, with a cutoff of 570 eV (around which the plane waves fade out), the Γ point alone, Gaussian smearing of 0.02 eV and a dipole correction. Each gas is one molecule in a box, at the same cutoff. Structures were converged on r²SCAN+rVV10's own forces, to 0.03 eV/Å unless a doubt says otherwise, by our optimiser, in which a learned potential only chooses the next point. Each energy is then a single point with a search for lower electronic states, magnetic ones included. The values in HSE06-D3(BJ), rev-vdW-DF2, RPBE and ωB97M-V are such single points on r²SCAN+rVV10's structures, and not those methods' own minima or saddles. RPBE has no dispersion term, so can put a state that dispersion binds, as it does a large adsorbed molecule, far too high.", "search": "Each changed surface was searched with the potential PET-MAD-S 1.6, learned from r²SCAN without spin, with D3(BJ) added, in 144 to 480 relaxations from random starts, short hot dynamics, ligands placed anew and hops of anions. Only forms in which every ligand is whole and bonded to the reacting atom, and no other metal atom has moved by over 1.6 Å, were counted. Those counts include a deeper search, from new starts and with more moves of anions, for the surface without its La atom and 3 Cl. The vacancy was also searched without the limit on moves, which gained 0.1 eV at most. Molecules' shapes and spins were searched with the learned potential OrbMol-v2. DFT relaxed the lowest one or few of each, and its own lowest is given. A lower form may exist.", "crystal": "The bulk crystal is LaCl₃ in the space group P6_3/m, relaxed in r²SCAN+rVV10, with a 4×4×5 mesh of k-points."}, "known_errors": ["This sort missed our check against the temperatures at which chlorosilanes and TiCl₄ begin to etch fluoride powders, which tests only an order. Over 17 cases, the energy of an atom's whole removal from one flat face in r²SCAN+rVV10 put 28 of 38 like pairs (74%) in the measured order, where the mark was 75% and chance gives 50%. Those cases rest on seven slabs, and no other ligand or sort of surface was tested.", "A search with twice the effort and another seed led DFT to a form of one of the changed surfaces over 0.1 eV lower in 11 of 46 repeated cases (by up to 1.33 eV). Those repeats were made without any deeper search. On halides, slabs with 1.5 to 2.1 times the atoms changed 12 cases' energies by 0.076 eV on average (2.1% of their mean size), and by at most 0.22. VASP, on the same structures and where it found the same total moments, changed 26 cases' energies by 0.035 eV on average (1.3% of their mean size), and by at most 0.18. A finer k-mesh changed 24 cases' energies by 0.007 eV on average (0.2% of their mean size), and by at most 0.08.", "With two or more ligands on the atom, one search alone can miss a far lower form. ", "Molecules and crystals passed our check of the changes between like cases, against measured or tabulated enthalpies, which include the vibrations that these energies lack. r²SCAN+rVV10's mean errors, with their shares of the enthalpies' mean size, were 0.17 eV (5%) for 19 sublimations of halides, 0.10 eV (9%) for 13 gaseous dimers and adducts, 0.31 eV (33%) for 9 gas reactions that each exchange two to four F for Cl (half of it from InF₃ alone) and 0.33 eV (35%) for 4 reactions that form gaseous acetylacetonates. In the first two groups its values mostly lie above the enthalpies. On r²SCAN+rVV10's structures the four shares were 4, 8, 50 and 52% in HSE06-D3(BJ); 11, 10, 39 and 46% in rev-vdW-DF2; 43, 42, 41 and 53% in RPBE; 4, 5, 35 and 24% in ωB97M-V.", "Energies are electronic ones, extrapolated to no smearing, with no zero-point, thermal or entropy terms and no spin–orbit coupling. They hold for this slab and coverage, and the slab's size wasn't varied for this case.", "These are differences between minima. No barrier was calculated, nor any decomposition of the ligands, and each gas is the one written molecule, though some would condense or form larger ones."], "values": [{"quantity": "energy to take up the last ligand from its acid", "definition": "[the starting surface] + iPrOH → [the surface with 1 OiPr on its La atom and 1 Cl fewer] + HCl", "eV": {"r²SCAN+rVV10": 0.36, "HSE06-D3(BJ)": 0.43, "rev-vdW-DF2": 0.32, "RPBE": 0.79, "ωB97M-V": 0.34}, "agreement": "The 4 methods with dispersion agree on the sign, and span 0.11 eV, or 31% of r²SCAN+rVV10's value. RPBE, without dispersion, has the same sign as r²SCAN+rVV10."}, {"quantity": "energy for the atom to leave with its ligands", "definition": "[the surface with 1 OiPr on its La atom and 1 Cl fewer] → [the surface without its La atom and 3 Cl] + LaCl₂(OiPr)", "eV": {"r²SCAN+rVV10": 4.99, "HSE06-D3(BJ)": 5.1, "rev-vdW-DF2": 4.51, "RPBE": 1.84, "ωB97M-V": 5.5}, "agreement": "The 4 methods with dispersion agree on the sign, and span 0.99 eV, or 20% of r²SCAN+rVV10's value. RPBE, without dispersion, has the same sign as r²SCAN+rVV10."}, {"quantity": "energy for the atom to leave as its plain halide", "definition": "[the starting surface] → [the surface without its La atom and 3 Cl] + LaCl₃", "eV": {"r²SCAN+rVV10": 4.93, "HSE06-D3(BJ)": 5.1, "rev-vdW-DF2": 4.51, "RPBE": 2.21, "ωB97M-V": 5.44}, "agreement": "The 4 methods with dispersion agree on the sign, and span 0.93 eV, or 19% of r²SCAN+rVV10's value. RPBE, without dispersion, has the same sign as r²SCAN+rVV10."}, {"quantity": "energy of the whole removal from this site", "definition": "[the starting surface] + iPrOH → [the surface without its La atom and 3 Cl] + LaCl₂(OiPr) + HCl", "eV": {"r²SCAN+rVV10": 5.35, "HSE06-D3(BJ)": 5.52, "rev-vdW-DF2": 4.83, "RPBE": 2.62, "ωB97M-V": 5.84}, "agreement": "The 4 methods with dispersion agree on the sign, and span 1.01 eV, or 19% of r²SCAN+rVV10's value. RPBE, without dispersion, has the same sign as r²SCAN+rVV10."}, {"quantity": "energy of the whole removal from the bulk crystal", "definition": "[one La atom's share of the bulk crystal] + iPrOH → LaCl₂(OiPr) + HCl", "eV": {"r²SCAN+rVV10": 3.91, "HSE06-D3(BJ)": 4.07, "rev-vdW-DF2": 3.51, "RPBE": 1.91, "ωB97M-V": 4.19}, "agreement": "The 4 methods with dispersion agree on the sign, and span 0.68 eV, or 17% of r²SCAN+rVV10's value. RPBE, without dispersion, has the same sign as r²SCAN+rVV10."}], "states": {"about": "All of these are r²SCAN+rVV10's, unless a key names another method. An atom's number is its place in the cell, and a bonded neighbour is any atom within about 1.3 times the sum of the covalent radii. A slab's gap and edges are those of the whole thin slab at its k-points, surface states and underside included, so they aren't the material's own. Where a molecule has no bound empty level, its LUMO is a state of its box. The dipole is the whole cell's, and is positive where its positive end is on top. Numbers differ from state to state. Positions are those of the reacting atom, its ligands and their bonded neighbours, or of the atoms around a vacancy, with the vacuum along +z.", "each": [{"state": "the starting surface", "formula": "La₂₄Cl₇₂", "bonded_neighbours_Å": {"La22": "8 Cl at 2.87 to 3.00"}, "bonds_that_tie_it_to_the_surface_Å": {"La22": [2.87, 2.87, 2.89, 2.93, 2.95, 2.95, 3.0, 3.0]}, "bader_charges_e": {"La22": 2.14}, "gap_eV": {"r²SCAN+rVV10": 4.34, "HSE06-D3(BJ)": 5.71}, "band_edges_from_the_vacuum_eV": {"r²SCAN+rVV10": {"highest_filled": -8.01, "lowest_empty": -3.68}, "HSE06-D3(BJ)": {"highest_filled": -8.57, "lowest_empty": -2.87}}, "dipole_e_Å": -0.01, "positions_Å": "La22 11.19 1.09 16.20; Cl56 10.42 -1.09 14.37; Cl57 13.23 -1.09 16.48; Cl65 12.98 1.09 13.88; Cl75 10.42 3.28 14.37; Cl76 13.23 3.28 16.48; Cl77 8.31 1.09 15.90; Cl85 10.32 -1.09 17.85; Cl89 10.31 3.28 17.85"}, {"state": "the surface with 1 OiPr on its La atom and 1 Cl fewer", "formula": "La₂₄C₃H₇OCl₇₁", "other_starts_relaxed_by_dft_lie_higher_by_eV": [0.0, 0.07, 0.08], "bonded_neighbours_Å": {"La22": "O96 2.39, Cl77 2.90, Cl88 2.91, Cl65 2.94, Cl56 2.94, Cl57 3.00, Cl75 3.01, Cl76 3.09, C97 3.09"}, "bonds_that_tie_it_to_the_surface_Å": {"La22": [2.9, 2.91, 2.94, 2.94, 3.0, 3.01, 3.09]}, "ligands'_bonds_to_metal_atoms_Å": ["OiPr: O96–La14 2.42, O96–La22 2.39"], "rise_from_its_starting_place_Å": -0.03, "bader_charges_e": {"La22": 2.15, "O96": -1.22, "sum over the ligands": -0.65}, "gap_eV": {"r²SCAN+rVV10": 4.14, "HSE06-D3(BJ)": 5.63}, "band_edges_from_the_vacuum_eV": {"r²SCAN+rVV10": {"highest_filled": -7.34, "lowest_empty": -3.2}, "HSE06-D3(BJ)": {"highest_filled": -8.02, "lowest_empty": -2.39}}, "dipole_e_Å": 0.51, "positions_Å": "La14 11.17 -3.15 16.21; La22 11.18 0.97 16.17; Cl56 10.44 -1.11 14.23; Cl57 13.34 -1.08 16.51; Cl65 13.01 1.07 13.88; Cl75 10.42 3.25 14.37; Cl76 13.24 3.26 16.47; Cl77 8.30 1.06 15.88; Cl88 10.32 3.19 17.85; O96 10.48 -1.07 17.21; C97 10.59 -0.84 18.62; C98 9.23 -0.50 19.19; C99 11.22 -2.05 19.30; H100 11.27 0.03 18.79; H101 8.54 -1.34 19.02; H102 9.29 -0.32 20.27; H103 8.81 0.39 18.72; H104 12.22 -2.26 18.89; H105 11.35 -1.88 20.37; H106 10.57 -2.92 19.19"}, {"state": "iPrOH", "formula": "C₃H₈O", "bonded_neighbours_Å": {"H1": "O2 0.96"}, "bader_charges_e": {"H1": 0.55, "O2": -1.11}}, {"state": "HCl", "formula": "HCl", "bonded_neighbours_Å": {"H1": "Cl2 1.28"}, "bader_charges_e": {"H1": 0.29, "Cl2": -0.29}}, {"state": "the surface without its La atom and 3 Cl", "formula": "La₂₃Cl₆₉", "other_starts_relaxed_by_dft_lie_higher_by_eV": [0.01, 0.19, 0.56], "bonded_neighbours_Å": {"Cl55": "La13 2.77, La14 2.88", "Cl73": "La21 2.77, La20 2.88", "Cl63": "La17 2.80, La16 2.80", "Cl85": "La20 2.76, La16 2.98", "Cl81": "La14 2.76, La17 2.98", "La14": "Cl81 2.76, Cl54 2.85, Cl55 2.88, Cl59 2.89, Cl82 2.90, Cl56 2.90, Cl76 2.94", "La20": "Cl85 2.76, Cl61 2.85, Cl73 2.88, Cl84 2.89, Cl68 2.89, Cl70 2.90, Cl69 2.93", "La16": "9 Cl at 2.80 to 3.09"}, "gap_eV": {"r²SCAN+rVV10": 4.16, "HSE06-D3(BJ)": 5.48}, "dipole_e_Å": 0.16, "positions_Å": "La14 18.58 9.74 15.98; La16 22.20 16.32 14.21; La20 18.58 18.67 15.98; Cl55 17.50 12.23 15.02; Cl63 20.38 14.20 14.05; Cl73 17.50 16.18 15.02; Cl81 20.50 11.62 16.61; Cl85 20.50 16.79 16.61"}, {"state": "LaCl₂(OiPr)", "formula": "LaC₃H₇OCl₂", "bonded_neighbours_Å": {"La1": "O4 2.08, Cl2 2.62, Cl3 2.62"}, "bader_charges_e": {"La1": 2.08, "Cl2": -0.73, "Cl3": -0.73, "O4": -1.22}, "homo_lumo_gap_eV": {"r²SCAN+rVV10": 4.81, "HSE06-D3(BJ)": 5.36}, "positions_Å": "La1 7.59 8.22 9.67; Cl2 6.68 6.56 7.86; Cl3 9.54 7.39 11.21; O4 8.02 10.07 8.83; C5 8.45 11.20 8.08; C6 7.30 11.68 7.20; C7 9.68 10.83 7.27; H8 8.71 11.99 8.79; H9 6.43 11.93 7.81; H10 7.02 10.90 6.49; H11 7.60 12.56 6.63; H12 9.43 10.04 6.56; H13 10.47 10.47 7.92; H14 10.05 11.69 6.71"}, {"state": "LaCl₃", "formula": "LaCl₃", "bonded_neighbours_Å": {"La1": "Cl3 2.58, Cl4 2.58, Cl2 2.58"}, "bader_charges_e": {"La1": 2.07, "Cl4": -0.69}}]}, "run_times": ["r²SCAN+rVV10 relaxation in our DFT code, with the learned potential PET-MAD choosing the steps, 13 runs (92 to 106 atoms): 38 to 117 s each on 16 vCPUs (AMD EPYC).", "r²SCAN+rVV10 single point in our DFT code, with a search for lower electronic states, 13 runs (92 to 106 atoms): 76 to 115 s each on 16 vCPUs (AMD EPYC).", "search for low forms with the learned potential PET-MAD and D3(BJ), 5 runs (92 to 106 atoms): 737 to 2,035 s each on 16 vCPUs (AMD EPYC, Intel Xeon).", "search for low forms with the learned potential PET-MAD and D3(BJ) (96 atoms): 1,406 s on 32 vCPUs (AMD EPYC).", "rev-vdW-DF2 single point in our DFT code, with a search for lower electronic states, 4 runs (92 to 106 atoms): 58 to 88 s each on 16 vCPUs (AMD EPYC).", "RPBE single point in our DFT code, with a search for lower electronic states, 4 runs (92 to 106 atoms): 40 to 84 s each on 16 vCPUs (AMD EPYC).", "HSE06-D3(BJ) single point in our DFT code, with a search for lower electronic states, 4 runs (92 to 106 atoms): 18 to 22 s each on one H200.", "ωB97M-V single point in our DFT code, with a search for lower electronic states, 2 runs (96 to 106 atoms): 46 to 62 s each on one H100.", "search for a molecule's low forms with the learned potential OrbMol-v2, 4 runs (2 to 14 atoms): 9 to 19 s each on 8 vCPUs (AMD EPYC).", "r²SCAN+rVV10 relaxation of a molecule in our DFT code, with the learned potential OrbMol-v2 choosing the steps, 4 runs (2 to 14 atoms): 13 to 150 s each on 16 vCPUs (AMD EPYC, Intel Xeon).", "r²SCAN+rVV10 single point of a molecule in our DFT code, with a search for lower electronic states, 3 runs (2 to 12 atoms): 37 to 40 s each on 8 vCPUs (AMD EPYC).", "rev-vdW-DF2 single point of a molecule in our DFT code, with a search for lower electronic states, 3 runs (2 to 12 atoms): 21 to 26 s each on 8 vCPUs (AMD EPYC).", "RPBE single point of a molecule in our DFT code, with a search for lower electronic states, 3 runs (2 to 12 atoms): 9 to 14 s each on 8 vCPUs (AMD EPYC).", "HSE06-D3(BJ) single point of a molecule in our DFT code, with a search for lower electronic states, 3 runs (2 to 12 atoms): 17 to 32 s each on 8 vCPUs (AMD EPYC).", "a run of our DFT code that needed more memory (12 atoms): 41 s on 8 vCPUs (AMD EPYC).", "ωB97M-V single point of a molecule in our DFT code, with a search for lower electronic states (12 atoms): 16 s on one H200.", "ωB97M-V single point of a molecule in our DFT code, with a search for lower electronic states, 2 runs (2 to 4 atoms): 60 to 78 s each on 8 vCPUs (AMD EPYC).", "ωB97M-V single point in our DFT code, with a search for lower electronic states, 2 runs (92 atoms): 45 to 48 s each on one H200.", "r²SCAN+rVV10 single point of a molecule in our DFT code, with a search for lower electronic states (14 atoms): 112 s on 16 vCPUs (Intel Xeon).", "rev-vdW-DF2 single point of a molecule in our DFT code, with a search for lower electronic states (14 atoms): 47 s on 16 vCPUs (AMD EPYC).", "RPBE single point of a molecule in our DFT code, with a search for lower electronic states (14 atoms): 47 s on 16 vCPUs (Intel Xeon).", "HSE06-D3(BJ) single point of a molecule in our DFT code, with a search for lower electronic states (14 atoms): 11 s on one H100.", "ωB97M-V single point of a molecule in our DFT code, with a search for lower electronic states (14 atoms): 20 s on one H100.", "r²SCAN+rVV10 single point of the bulk crystal in our DFT code, with a search for lower electronic states (8 atoms): 7 s on 16 vCPUs (AMD EPYC).", "rev-vdW-DF2 single point of the bulk crystal in our DFT code, with a search for lower electronic states (8 atoms): 5 s on 16 vCPUs (AMD EPYC).", "RPBE single point of the bulk crystal in our DFT code, with a search for lower electronic states (8 atoms): 5 s on 16 vCPUs (AMD EPYC).", "HSE06-D3(BJ) single point of the bulk crystal in our DFT code, with a search for lower electronic states (8 atoms): 97 s on 16 vCPUs (AMD EPYC).", "ωB97M-V single point of the bulk crystal in our DFT code, with a search for lower electronic states (8 atoms): 18 s on one H200."]}